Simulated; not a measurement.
{"fragment": "Mo(CO)6", "formula": "MoC6O6", "face": "Mo₅Si₃(110)", "about": "Part of a network of reactions for the thermal atomic layer deposition of Mo5Si3 on itself. The slab was cut from the crystal at rev-vdW-DF2's lattice (a = 9.661, c = 4.905 Å), and is 6.8 Å thick, with its lowest 39% of atoms held and Si outermost. In rev-vdW-DF2 it had the lowest surface energy of 18 endings of 3 low-index faces that aren't polar, each in its smallest cell, at chemical potentials midway between those of the film's equilibria with its two neighbouring solids. In rev-vdW-DF2's tests of this slab with Cl, CO and an adatom, a finer k-mesh than the energies' moved an energy of adsorption by up to 0.01 eV (0.7%), a wider cell (where the site was the same) by 0.010 eV (0.5%), and more held layers by 0.11 eV (5.8%), where the percentages are of those energies' mean size.", "method": "Plane-wave PAW DFT. rev-vdW-DF2 made the structures and vibrations, from starts that learned potentials proposed, and r²SCAN+rVV10, optB88-vdW and RPBE are single points on those structures. optB88-vdW is close kin to rev-vdW-DF2, so their agreement shows little, and RPBE has no dispersion, so it binds large fragments too weakly. A star marks what is adsorbed. Each fragment is alone in its cell on a clean face, where a film that grows is crowded and rough. Energies are electronic, with no zero-point energy unless they say so. The slab is Mo50Si40, with its lowest 35 atoms held, in a cell of 1.68 nm² by 27.5 Å, with a dipole correction. Its k-mesh is 2×2 shifted for structures and 3×3 shifted for energies, which are extrapolated from a Gaussian smearing of 0.2 eV. Each energy had a search for lower electronic states. rev-vdW-DF2's also tested for a magnet, and the other methods have spin only where it found one. Free molecules and solids were relaxed in rev-vdW-DF2 too, in cells and meshes of their own, and each method has one cutoff for them and the slab. Atoms count as bonded within 1.22 times the sum of their covalent radii plus 0.1 Å, and hollows of different stacking aren't told apart. Wavenumbers are with the slab held still, so by the reduced mass the stretch of a bond to one of its atoms is too low, by up to about half where that atom is much the lighter.", "search": "The learned potential PET-MAD relaxed 112 starts, which were made by bringing the free molecule down onto the face, so a form that lies behind a barrier isn't among them. It then tried 96 changes to the lowest. Another learned potential relaxed 144 more starts. DFT relaxed 4 of the proposed structures. Its metal stayed off the slab. ", "known_errors": ["Against 9 binding energies of H, O and small molecules on Ru, Rh and Ir, derived from measurements, the mean absolute error was 0.33 eV (29% of the mean size) in rev-vdW-DF2, 0.49 (43%) in r²SCAN+rVV10, 0.33 (29%) in optB88-vdW and 0.29 (25%) in RPBE. In rev-vdW-DF2, all of them were too strong. RPBE's error is mostly that of NH₃ and two alkanes, which it binds too weakly or not at all. In rev-vdW-DF2, 7 differences between them of over 0.2 eV (0.61 on average) were 25% off, and 100% had the right sign. So rev-vdW-DF2 missed our pass mark (0.2 eV and 25%, with differences under 50% off and 85% right in sign). Trends between faces are barely tested. No measured case had a halogen, a precursor or a large ligand, or was on Mo or a compound.", "In all 26 whole reactions that were checked against tabulated enthalpies (of metal halides, carbonyls and RuO₄), all four methods put the way from the gaseous precursor to the film too far uphill, by a mean 1.6 to 1.9 eV a molecule (47% to 57% of the mean size). Their spread doesn't show this error, and how it's shared among the steps is unknown.", "A random 75 early fragments were searched again, about three times as hard and from another seed. In rev-vdW-DF2 that found a state over 0.1 eV lower (3% of a mean formation energy) in 6 of them, by at most 0.8 eV. The larger ones among them had had about 50 to 65 starts on PET-MAD, where later ones have 112."], "adsorption_energy_eV": {"reaction": "Mo(CO)6(g) → Mo(CO)6*", "rev-vdW-DF2": -0.36, "r²SCAN+rVV10": -0.42, "optB88-vdW": -0.5, "RPBE": 0.19, "range": "0.69 eV, 188% of their mean size (0.14 eV without RPBE)", "signs": "differ, but only by RPBE's"}, "formation_energy_eV": {"reaction": "Mo(solid) + 6 CH4(g) + 6 H2O(g) → Mo(CO)6* + 18 H2(g)", "rev-vdW-DF2": 11.07, "r²SCAN+rVV10": 12.74, "optB88-vdW": 10.23, "RPBE": 11.95, "range": "2.51 eV, 22% of their mean size (2.51 eV without RPBE)", "signs": "agree"}, "desorption": {"about": "Whole, by detailed balance with an ideal gas, assuming that every collision sticks with no barrier, on 15 sites a nm². It may react sooner. The adsorbate's atoms vibrate harmonically on a rigid slab, with imaginary modes and those under 50 cm⁻¹ raised to that, which understates the entropy of what is loosely bound.", "°C": [200, 300, 400], "rev-vdW-DF2_zero_point_change_on_adsorbing_eV": 0.02, "free_energy_of_adsorption_at_10_Pa_eV": {"rev-vdW-DF2": [0.88, 1.13, 1.37], "r²SCAN+rVV10": [0.82, 1.07, 1.31], "optB88-vdW": [0.75, 0.99, 1.23]}, "log10_rate_constant_per_s": {"rev-vdW-DF2": [13.1, 13.6, 13.9], "r²SCAN+rVV10": [12.4, 13.0, 13.4], "optB88-vdW": [11.6, 12.4, 12.8], "range": [1.5, 1.2, 1.1]}, "unbound_at_this_structure_or_too_weakly_bound_for_a_rate_in": ["RPBE"]}, "in_rev-vdW-DF2": {"bonded": "no bond to the slab", "bonds_to_the_slab_Å": "none, and the nearest contact is 3.44 Å", "own_bonds_Å": {"Mo1–C2": 2.06, "C2–O3": 1.15, "Mo1–C4": 2.06, "C4–O5": 1.15, "Mo1–C6": 2.06, "C6–O7": 1.15, "Mo1–C8": 2.06, "C8–O9": 1.15, "Mo1–C10": 2.06, "C10–O11": 1.15, "Mo1–C12": 2.06, "C12–O13": 1.15}, "bader_charge_e": -0.07, "bader_charges_e": {"Mo1": 1.4, "C2": 0.87, "O3": -1.1, "C4": 0.86, "O5": -1.13, "C6": 0.87, "O7": -1.1, "C8": 0.87, "O9": -1.1, "C10": 0.86, "O11": -1.11, "C12": 0.86, "O13": -1.13}, "work_function_eV": {"clean": 4.94, "with_it": 4.93}, "largest_move_of_a_slab_atom_Å": 0.01, "wavenumbers_cm-1": "6 9 14 20 24 27 51 58 59 73 74 74 80 83 86 332 332 335 383 384 386 399 400 414 466 466 467 508 509 510 598 598 600 1970 1973 1985 2003 2005 2098", "poses_and_their_eV_above_it_on_the_structures_mesh": [["no bond to the slab", 0.0], ["no bond to the slab", 0.03]], "structure_Å": "Mo1 0.00 0.00 4.50; C2 -1.50 -0.27 5.88; O3 -2.34 -0.42 6.66; C4 1.56 0.28 3.18; O5 2.47 0.44 2.50; C6 0.94 -1.70 5.18; O7 1.46 -2.65 5.55; C8 1.03 1.13 5.88; O9 1.59 1.75 6.66; C10 -0.94 1.70 3.82; O11 -1.47 2.66 3.46; C12 -1.07 -1.17 3.18; O13 -1.69 -1.85 2.50"}, "run_times": ["a search for a fragment's poses with the learned potential PET-MAD (103 atoms): 1,593 s on 16 vCPUs (Intel Xeon).", "relaxations with a learned potential, and not DFT (103 atoms): 35 s on one shared H100.", "rev-vdW-DF2 relaxation of a slab, 5 runs (90 to 103 atoms): 49 to 567 s each on 16 vCPUs (AMD EPYC, Intel Xeon).", "rev-vdW-DF2 single point on a slab, with a search for lower electronic states, 2 runs (90 atoms): 149 to 664 s each on 16 vCPUs (Intel Xeon).", "r²SCAN+rVV10 single point on a slab, with a search for lower electronic states, 2 runs (90 to 103 atoms): 187 to 508 s each on 16 vCPUs (AMD EPYC, Intel Xeon).", "optB88-vdW single point on a slab, with a search for lower electronic states, 2 runs (90 to 103 atoms): 100 to 125 s each on 16 vCPUs (Intel Xeon).", "RPBE single point on a slab, with a search for lower electronic states, 2 runs (90 to 103 atoms): 66 to 106 s each on 16 vCPUs (AMD EPYC, Intel Xeon).", "a run of the DFT code that needed more memory (103 atoms): 581 s on 16 vCPUs (AMD EPYC).", "rev-vdW-DF2 single point on a slab, with a search for lower electronic states (103 atoms): 517 s on 32 vCPUs (Intel Xeon).", "rev-vdW-DF2 force constants of an adsorbate by finite differences in the DFT code, 3 runs (103 atoms): 747 to 1,257 s each on 16 vCPUs (AMD EPYC, Intel Xeon)."]}